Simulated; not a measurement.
{"formula": "Ba4Ga2O", "space_group": "P2_1/m", "property": "magnetic ground state among collinear orders", "method": {"name": "r²SCAN+rVV10", "program": "dft", "known_error": "On metals with no moment on V to Ni or in an f shell in our tests, it told rightly whether a magnet has a net moment or is an antiferromagnet in 4 of 7, gave moments to 7 of 18 that have no magnetic order, and made weak magnets' moments several times too large. Its competing phases and elements may have used any of our builds. Put on one zero, their energies agreed within 0.13 meV per atom in nine of ten, but about one magnetic run in fifty ended in another state."}, "notes": ["The moments are spins alone, and a site's is that within a sphere whose radius is about 0.4 of its atom's shortest bond.", "A label such as Ba1 counts that element's sites, in the structure's order.", "The polarisation is averaged over about 0.1 eV."], "caution": "Some of these results are doubtful; see the notes after them.", "structure": {"cell": {"a": 8.016, "b": 7.377, "c": 8.799, "beta": 104.54}, "sites": [["Ba", "2e", 0.061, 0.25, 0.3717], ["Ba", "2e", 0.5949, 0.25, 0.448], ["Ba", "4f", 0.2804, 0.506, 0.0712], ["Ga", "2e", 0.0263, 0.25, 0.7621], ["Ga", "2e", 0.3332, 0.25, 0.7395], ["O", "2e", 0.3132, 0.25, 0.261]], "relaxed_in": "r²SCAN+rVV10", "starting_structure": "a calculated one from the Alexandria database"}, "values": {"magnetic_order": "ferrimagnetic", "kind_of_order_is_decided_in_this_method": false, "net_moment_μB_per_formula_unit": 0.24, "magnetisation_T": 0.011, "site_moments_μB": {"Ba1": [0.02, -0.01], "Ba2": [0.02, -0.01], "Ba3": [0.01, 0.0], "Ga1": [0.05, -0.01], "O": [0.01, -0.01]}, "spin_polarisation_at_fermi_level_percent": 0, "list_of_orders": [{"order": "spins opposed in all of the Ga1–Ga1 pairs at 5.65 Å and all at 5.86 Å", "energy_meV_per_magnetic_atom": -18.4}, {"order": "the ground state's order", "energy_meV_per_magnetic_atom": -18.3}, {"order": "spins opposed in all of the Ba1–Ga2 pairs at 3.42 Å", "energy_meV_per_magnetic_atom": -11.5}, {"order": "parallel spins", "energy_meV_per_magnetic_atom": 0}]}, "ground_state": {"method": "r²SCAN+rVV10", "program": "dft", "energy_above_hull_meV_per_atom": 83}, "notes_on_the_results": {"notes": ["Another order lies about as low in the rougher runs, and the net moment is small, so the kind of order isn't decided.", "Another order may be lowest once the structure distorts, so the kind of order isn't decided.", "By their coarse meshes of k-points, the list's energies can be several meV off.", "Each spin is spread over several atoms or lies between them. The spin density's absolute value adds up to 1.14 μB per formula unit, and the moments within atomic spheres, without their signs, to 0.09. The state that counts as parallel spins has a net moment of 0.82 μB per formula unit, though part of that state's own spin density is opposed, so that its absolute value adds up to 1.11. DFT often gives a metal weak moments that the real one lacks, so this one's may not be real.", "This is the lowest state found from 22 collinear starts. The list's distances and energies, per magnetic atom, are from rougher runs with fewer k-points, on the structure relaxed from parallel spins. With the two compared states relaxed and with the full k-points, this state lies 16.6 meV per magnetic atom below parallel spins. Most of the moment lies outside the spheres of the atoms that count as magnetic, so these energies aren't couplings between those atoms' spins. The list leaves out the starts that lost their opposed spins, or that were compared only on other k-points, and some higher states. On the structure relaxed from parallel spins, this order lies 13.7 meV per magnetic atom below them with the full k-points, and 12.7 below them with a finer mesh. The atoms that count as magnetic here are 1/4 of the Ga.", "In its magnetic order, a distortion shifts atoms by up to 0.01 Å, which is averaged out in the structure that is given.", "Another opposed order of its spins, which wasn't relaxed, may lie as low, and would have somewhat different moments and bands.", "In a separate calculation of its elastic constants at 0 K, a strain lowered the structure's energy, so it came out mechanically unstable. These values are for it undistorted. That separate calculation had parallel spins, on the nearly identical structure to which they relax.", "In a separate calculation of its elastic constants, with parallel spins, a strained cell relaxed to 0.3 meV per atom below this state, so the crystal would distort."]}}